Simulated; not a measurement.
{"formula": "La15YMg4", "space_group": "P4/mmm", "property": "orbital make-up of the electronic states", "method": {"name": "r²SCAN, with Löwdin's projections of the states", "program": "our DFT code", "known_error": "In our tests on 61 crystals, our DFT code and VASP agreed within 0.05 eV on a centre and 1 point on a share nine times in ten, but another choice of orbitals often changes a share by 10 to 60% of itself, and typically moves a centre by 0.1 eV, or by 0.3 for an early metal's d and 0.7 for a metal's p."}, "notes": ["Our DFT code projects the states on free atoms' orbitals, made orthogonal by Löwdin's method, and our own script averages over energy, so counts and shares are approximate."], "caution": "Some of these results are doubtful; see the notes after them.", "structure": {"cell": {"a": 5.18, "c": 25.909}, "sites": [["La", "1a", 0, 0, 0], ["La", "2e", 0, 0.5, 0.5], ["La", "2g", 0, 0, 0.205], ["La", "2g", 0, 0, 0.4015], ["La", "4i", 0, 0.5, 0.1038], ["La", "4i", 0, 0.5, 0.3029], ["Y", "1c", 0.5, 0.5, 0], ["Mg", "2h", 0.5, 0.5, 0.2041], ["Mg", "2h", 0.5, 0.5, 0.4014]], "relaxed_in": "r²SCAN", "starting_structure": "a calculated one from the Alexandria database"}, "values": {"filled_shells": null, "shares_at_the_fermi_level_percent": null}, "ground_state": {"method": "r²SCAN", "program": "our DFT code", "energy_above_hull_meV_per_atom": 35, "magnetic_order": "antiferromagnetic"}, "notes_on_the_results": {"notes": ["A run for this analysis departs from the ground state's: a moment differs by 0.20 μB. So one of the two isn't converged, or they are in different states. For that reason its figures, which follow, don't count as the crystal's values. Filled states per atom, of the shells that this analysis covers, with their centre, and in brackets their mean energies around the 10% and the 90% mark: La 5d, 2.5 electrons at −0.83 eV (−2.14 to −0.18); La 4f, 0.1 electrons at −0.55 eV (−1.54 to −0.09); Y 4d, 1.7 electrons at −0.76 eV (−1.40 to −0.18). Energies are from the Fermi level, and states are counted down to −12 eV, or −17 for La 5d and Y 4d. A shell may have gaps between its marks, and a little weight in a distant band can pull either one far out. The d shells of La and Y are wide enough to take in part of their neighbours' states, so their counts can be too high. The f shell of La is empty in the free atom, so what is counted in it is mixed in from other states, and depends much on the projection.", "A run for this analysis departs from the ground state's: a moment differs by 0.20 μB. So one of the two isn't converged, or they are in different states. For that reason its figures, which follow, don't count as the crystal's values. States at the Fermi level, per eV and per atom of each element: La 5d 1.185, La 4f 0.099 and Y 4d 0.831. So the states there are 78% La 5d, 7% La 4f, 4% Y 4d and 12% in other orbitals. The d shells of La and Y are wide enough to take in part of their neighbours' states, so their shares can be too high. The f shell of La is empty in the free atom, so its share depends much on the projection. All the states, of both spins, per eV and atom: 1.136 at the Fermi level. Below it they average 1.339 over 0.3 eV and 1.361 over 1.5 eV, and above it 1.399 and 1.596. Within 1.5 eV of the Fermi level, and averaged over about 0.1 eV, that density is highest (2.17) at +1.15 eV. It is lowest (0.78) at the lower end of that range.", "The remaining notes are on the crystal's structure and ground state.", "DFT often gives a metal weak moments that the real one lacks, so this one's may not be real."]}, "run_times": {"this_property": ["Our DFT code, r²SCAN single point with density of states, 2 runs (40 atoms, 5×5×5 k-mesh, 9×9×9 k-mesh for the density of states, spin-polarised): 21 to 23 min each on 16 vCPUs (Intel Xeon).", "Our DFT code, r²SCAN single point with density of states, 2 runs (40 atoms, 8×8×8 k-mesh, 9×9×9 k-mesh for the density of states, spin-polarised): 41 to 60 min each on 32 vCPUs (Intel Xeon).", "Together these used 66 vCPU-hours."]}}